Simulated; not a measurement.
{"formula": "Ca4AgAl3", "space_group": "Pmm2", "property": "Bader charges", "method": {"name": "r²SCAN, with Bader's analysis of the density", "program": "our DFT code", "known_error": "In our tests on over 100 crystals, our DFT code's and VASP's mean charges of an element differed by 0.01 e in the median, and by about 0.3 e at most, in perchlorates, where our DFT code's match a calculation with all the electrons."}, "notes": ["Sites are numbered by element in the order of the structure's list, and are given only where an element's atoms differ by 0.05 e or more.", "A Bader charge is not an oxidation state: in a salt it's usually smaller, and in an alloy it also counts how the atoms share the space.", "Our own script averages the atoms' charges, and gives any maximum of the density on a bond between two like atoms of a non-metal or metalloid to those atoms.", "Electrons between the atoms, as in an electride, count as an atom's unless the density has a maximum there."], "structure": {"cell": {"a": 4.169, "b": 4.523, "c": 11.744}, "sites": [["Ca", "1a", 0, 0, 0], ["Ca", "1b", 0, 0.5, 0.2985], ["Ca", "1c", 0.5, 0, 0.5032], ["Ca", "1d", 0.5, 0.5, 0.7965], ["Ag", "1a", 0, 0, 0.7075], ["Al", "1b", 0, 0.5, 0.5883], ["Al", "1c", 0.5, 0, 0.2139], ["Al", "1d", 0.5, 0.5, 0.0846]], "relaxed_in": "r²SCAN", "starting_structure": "a calculated one from the Alexandria database"}, "values": {"mean_charges_e": {"Ca": 1.32, "Ag": -1.85, "Al": -1.15}, "charges_of_unlike_sites_e": {"Al1": -0.76, "Al2": -1.32, "Al3": -1.37}, "mean_basin_volumes_Å3": {"Ca": 16.7, "Ag": 41.0, "Al": 37.9}}, "ground_state": {"method": "r²SCAN", "program": "our DFT code", "energy_above_hull_meV_per_atom": 50, "magnetic_order": "none"}, "run_times": {"this_property": ["Our DFT code, r²SCAN single point with Bader charges (8 atoms, 384 k-points): 31 s on 4 vCPUs (AMD EPYC)."]}}